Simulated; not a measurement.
{"formula": "Sr3AuSn3Bi2", "space_group": "P-62m", "property": "relaxed structure and formation energy", "method": {"name": "r²SCAN+rVV10", "program": "dft"}, "notes": ["A learned potential took the relaxation's first steps, and DFT finished it. No distortion of lower symmetry was looked for, except any that an order of spins or orbitals brings, so the crystal may be unstable against one.", "The values with spin–orbit coupling rest on a further run, with no atom moved. All the others leave it out.", "The hull is built from a list of measured and predicted phases of these elements, in the same method. Most of those were relaxed by a learned potential and then loosely by DFT, which in a few left the potential's cell as it was.", "In our tests the cohesive energies of 22 transition metals missed by 0.4 eV per atom on average, and a compound carries its elements' errors in proportion.", "Without spin–orbit coupling, which lowers free atoms of Tl, Pb, Bi and Po, the cohesive energy is too high.", "The states at the Fermi level are averaged over about 0.1 eV.", "Our list of phases has no other structure of this formula, so none was compared."], "values": {"formation_energy_eV_per_atom": -0.68, "energy_above_hull_meV_per_atom": 51, "cohesive_energy_eV_per_atom": 3.47, "band_gap_eV": 0.0, "states_at_fermi_level_per_eV_per_atom": 0.47, "unenhanced_sommerfeld_coefficient_mJ_per_K2_per_mol_of_atoms": 1.11, "density_g_per_cm3": 7.46, "volume_Å3_per_atom": 30.5, "magnetic_order": "none", "formation_energy_with_spin_orbit_eV_per_atom": -0.681, "band_gap_with_spin_orbit_eV": 0.0, "states_at_fermi_level_with_spin_orbit_per_eV_per_atom": 0.5, "dimensions_of_bonding": 3, "is_polar": false, "nearest_neighbours_Å": {"Au–Sn": 2.96, "Sr–Au": 3.27, "Sn–Bi": 3.32}, "neighbours": {"Sr": "1 Au at 3.27 Å, 4 Bi at 3.44 Å and 6 Sn (4 at 3.64 and 2 at 3.92 Å)", "Au": "6 Sn at 2.96 Å and 3 Sr at 3.27 Å", "Sn": "2 Au at 2.96 Å (101° apart), 2 Sn at 3.27 Å, 2 Bi at 3.32 Å and 6 Sr (4 at 3.64 and 2 at 3.92 Å)", "Bi": "3 Sn at 3.32 Å and 6 Sr at 3.44 Å"}, "lowest_mixture_of_other_formulas": [{"formula": "SrAuSn2", "space_group": "P2_1/m", "share_of_atoms": 0.381, "formation_energy_eV_per_atom": -0.62, "structure_is_from": "Alexandria"}, {"formula": "Sr2Bi3", "space_group": "Pnna", "share_of_atoms": 0.318, "formation_energy_eV_per_atom": -0.855, "structure_is_from": "the Materials Project"}, {"formula": "Sr3Sn4Bi", "space_group": "I4/mcm", "share_of_atoms": 0.254, "formation_energy_eV_per_atom": -0.726, "structure_is_from": "the Materials Project"}, {"formula": "SrAuSn", "space_group": "Pnma", "share_of_atoms": 0.048, "formation_energy_eV_per_atom": -0.821, "structure_is_from": "the Materials Project"}], "energy_above_that_mixture_meV_per_atom": 51}, "structure": {"cell": {"a": 8.346, "c": 4.55}, "sites": [["Sr", "3f", 0.3912, 0, 0], ["Au", "1a", 0, 0, 0], ["Sn", "3g", 0.7739, 0, 0.5], ["Bi", "2d", "1/3", "2/3", 0.5]], "relaxed_in": "r²SCAN+rVV10", "before_relaxation": {"source": "a calculated one from the Alexandria database", "space_group": "P-62m", "cell": {"a": 8.452, "c": 4.605}, "sites": [["Sr", "3f", 0.3899, 0, 0], ["Au", "1a", 0, 0, 0], ["Sn", "3g", 0.7727, 0, 0.5], ["Bi", "2d", "1/3", "2/3", 0.5]]}}, "notes_on_the_results": {"notes": ["The formation energy is relative to fcc Sr (ferromagnetic in r²SCAN+rVV10, unlike the real metal; the moments lower that metal by about 8 meV per Sr atom), fcc Au, grey Sn and rhombohedral Bi.", "No lower state came from starting with parallel or opposed spins."], "on_the_method": {"known_error": "On compounds with a large volume per atom in our tests, it missed measured formation enthalpies by 0.06 eV per atom and volumes by 1.7% on average. Its competing phases and elements may have used any of our builds. Put on one zero, their energies agreed within 0.13 meV per atom in nine of ten, but about one magnetic run in fifty ended in another state."}}, "run_times": {"relaxation_and_ground_state": ["The learned potential PET-MAD, first guess at the structure, which DFT may not use (9 atoms): 11 s on 4 vCPUs (AMD EPYC).", "r²SCAN+rVV10 single point, 6 runs (9 atoms): from 14 s (200 k-points, light settings) to 25 s (200 k-points, spin-polarised, light settings) on 4 vCPUs (AMD EPYC), summing to 2.0 min.", "r²SCAN+rVV10 single point, 4 runs (spin-polarised, light settings): from 9 s (9 atoms, 200 k-points) to 46 s (18 atoms, 144 k-points) on 16 vCPUs (AMD EPYC), summing to 95 s.", "r²SCAN+rVV10 relaxation, 2 runs (9 atoms, 4 steps): 11 s (200 k-points) and 16 s (396 k-points) on 16 vCPUs (AMD EPYC).", "r²SCAN+rVV10 single point with band energies (9 atoms, 225 k-points, bands at 98 k-points): 17 s on 16 vCPUs (AMD EPYC).", "r²SCAN+rVV10 single point with density of states (9 atoms, 112 k-points, 896-point k-mesh for the density of states): 10 s on 16 vCPUs (AMD EPYC).", "r²SCAN+rVV10+SOC single point with density of states (9 atoms, 112 k-points, 896-point k-mesh for the density of states): 35 s on 16 vCPUs (AMD EPYC).", "Together these used 58 vCPU-minutes."]}}